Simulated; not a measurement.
{"fragment": "CH2NH", "formula": "CH3N", "face": "Ru(0001)", "about": "Part of a network of reactions for the thermal atomic layer deposition of Ru on itself. The slab was cut from the crystal at rev-vdW-DF2's lattice (a = 2.711, c = 4.276 Å), and is 6.4 Å thick, with its lowest 50% of atoms held. In rev-vdW-DF2's tests of this slab with Cl, CO and an adatom, a finer k-mesh than the energies' moved an energy of adsorption by up to 0.01 eV (0.5%), a wider cell (where the site was the same) by 0.01 eV (0.6%), and more held layers by 0.07 eV (3.3%), where the percentages are of those energies' mean size.", "method": "Plane-wave PAW DFT. rev-vdW-DF2 made the structures and vibrations, from starts that learned potentials proposed, and r²SCAN+rVV10, optB88-vdW and RPBE are single points on those structures. optB88-vdW is close kin to rev-vdW-DF2, so their agreement shows little, and RPBE has no dispersion, so it binds large fragments too weakly. A star marks what is adsorbed. Each fragment is alone in its cell on a clean face, where a film that grows is crowded and rough. Energies are electronic, with no zero-point energy unless they say so. The slab is Ru64, with its lowest 32 atoms held, in a cell of 1.02 nm² by 22.5 Å, with a dipole correction. Its k-mesh is 2×2 shifted for structures and 3×3 shifted for energies, which are extrapolated from a Gaussian smearing of 0.2 eV. Each energy had a search for lower electronic states. rev-vdW-DF2's also tested for a magnet, and the other methods have spin only where it found one. Free molecules and solids were relaxed in rev-vdW-DF2 too, in cells and meshes of their own, and each method has one cutoff for them and the slab. Atoms count as bonded within 1.22 times the sum of their covalent radii plus 0.1 Å, and hollows of different stacking aren't told apart. Wavenumbers are with the slab held still, so by the reduced mass the stretch of a bond to one of its atoms is too low, by up to about half where that atom is much the lighter.", "search": "The learned potential PET-MAD relaxed 40 starts, which were made by docking it at random sites. It then tried 16 changes to the lowest. Another learned potential relaxed 96 more starts. DFT relaxed 2 of the proposed structures.", "known_errors": ["Against 9 binding energies of H, O and small molecules on Ru, Rh and Ir, derived from measurements, the mean absolute error was 0.33 eV (29% of the mean size) in rev-vdW-DF2, 0.49 (43%) in r²SCAN+rVV10, 0.33 (29%) in optB88-vdW and 0.29 (25%) in RPBE. In rev-vdW-DF2, all of them were too strong. RPBE's error is mostly that of NH₃ and two alkanes, which it binds too weakly or not at all. In rev-vdW-DF2, 7 differences between them of over 0.2 eV (0.61 on average) were 25% off, and 100% had the right sign. So rev-vdW-DF2 missed our pass mark (0.2 eV and 25%, with differences under 50% off and 85% right in sign). Trends between faces are barely tested. No measured case had a halogen, a precursor or a large ligand, or was on Mo or a compound.", "A random 75 early fragments were searched again, about three times as hard and from another seed. In rev-vdW-DF2 that found a state over 0.1 eV lower (3% of a mean formation energy) in 6 of them, by at most 0.8 eV. The larger ones among them had had about 50 to 65 starts on PET-MAD, where later ones have 112."], "adsorption_energy_eV": {"reaction": "CH2NH(g) → CH2NH*", "rev-vdW-DF2": -1.95, "r²SCAN+rVV10": -2.14, "optB88-vdW": -1.87, "RPBE": -1.05, "range": "1.09 eV, 62% of their mean size (0.27 eV without RPBE)", "signs": "agree"}, "formation_energy_eV": {"reaction": "CH4(g) + NH3(g) → CH2NH* + 2 H2(g)", "rev-vdW-DF2": 0.46, "r²SCAN+rVV10": 0.55, "optB88-vdW": 0.48, "RPBE": 1.41, "range": "0.95 eV, 131% of their mean size (0.09 eV without RPBE)", "signs": "agree"}, "desorption": {"about": "Whole, by detailed balance with an ideal gas, assuming that every collision sticks with no barrier, on 15 sites a nm². It may react sooner. The adsorbate's atoms vibrate harmonically on a rigid slab, with imaginary modes and those under 50 cm⁻¹ raised to that, which understates the entropy of what is loosely bound.", "°C": [200, 300, 400], "rev-vdW-DF2_zero_point_change_on_adsorbing_eV": 0.05, "free_energy_of_adsorption_at_10_Pa_eV": {"rev-vdW-DF2": [-0.62, -0.35, -0.09], "r²SCAN+rVV10": [-0.81, -0.54, -0.27], "optB88-vdW": [-0.54, -0.27, 0.0], "RPBE": [0.28, 0.55, 0.81]}, "log10_rate_constant_per_s": {"rev-vdW-DF2": [-2.5, 1.0, 3.4], "r²SCAN+rVV10": [-4.5, -0.6, 2.1], "optB88-vdW": [-1.6, 1.7, 4.1], "RPBE": [7.1, 8.9, 10.2], "range": [11.6, 9.5, 8.1], "range_without_RPBE": [2.9, 2.3, 2.0]}}, "in_rev-vdW-DF2": {"bonded": "C to 1 Ru; N to 2 Ru", "bonds_to_the_slab_Å": {"C1–Ru(s)": [2.13], "N4–Ru(s)": [2.1, 2.1]}, "own_bonds_Å": {"C1–H2": 1.1, "C1–H3": 1.1, "C1–N4": 1.45, "N4–H5": 1.03}, "bader_charge_e": -0.47, "bader_charges_e": {"C1": 0.15, "H2": 0.02, "H3": 0.02, "N4": -1.02, "H5": 0.37}, "work_function_eV": {"clean": 5.3, "with_it": 4.83}, "d_band_centre_of_the_bonded_atoms_when_clean_eV": -1.46, "largest_move_of_a_slab_atom_Å": 0.07, "wavenumbers_cm-1": "164 215 324 453 506 579 660 956 1011 1098 1184 1405 2896 2956 3322", "poses_and_their_eV_above_it_on_the_structures_mesh": [["C to 2 Ru; H to 1 Ru; N to 2 Ru", -0.02], ["C to 1 Ru; N to 2 Ru", 0.0]], "structure_Å": "C1 0.00 0.00 2.02; H2 -0.20 -0.94 2.57; H3 0.72 0.63 2.58; N4 -1.21 0.71 1.66; H5 -1.81 1.05 2.43; Ru(s) 0.70 -0.39 0.05; Ru(s) -2.06 -0.34 0.05; Ru(s) -0.72 1.96 0.06"}, "run_times": ["a search for a fragment's poses with the learned potential PET-MAD (69 atoms): 102 s on 16 vCPUs (AMD EPYC).", "relaxations with a learned potential, and not DFT (69 atoms): 11 s on one shared H100.", "rev-vdW-DF2 relaxation of a slab, 3 runs (64 to 69 atoms): 29 to 74 s each on 16 vCPUs (AMD EPYC).", "rev-vdW-DF2 single point on a slab, with a search for lower electronic states, 4 runs (64 to 69 atoms): 16 to 310 s each on 16 vCPUs (AMD EPYC).", "r²SCAN+rVV10 single point on a slab, with a search for lower electronic states, 2 runs (64 to 69 atoms): 103 to 130 s each on 16 vCPUs (AMD EPYC).", "optB88-vdW single point on a slab, with a search for lower electronic states, 2 runs (64 to 69 atoms): 32 to 45 s each on 16 vCPUs (AMD EPYC).", "RPBE single point on a slab, with a search for lower electronic states, 2 runs (64 to 69 atoms): 24 to 33 s each on 16 vCPUs (AMD EPYC).", "rev-vdW-DF2 force constants of an adsorbate by finite differences in the DFT code (69 atoms): 317 s on 16 vCPUs (AMD EPYC)."]}